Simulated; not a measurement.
{"formula": "CePrH2Cl4", "space_group": "P-6m2", "property": "Bader charges", "method": {"name": "r²SCAN+rVV10, with Bader's analysis of the density", "program": "our DFT code", "known_error": "In our tests on ten compounds of lanthanides with 4f in the core, our DFT code's charge on the lanthanide was 0.03 to 0.08 e higher than VASP's, and no other element's differed by more."}, "notes": ["A Bader charge is not an oxidation state: in a salt it's usually smaller, and in an alloy it also counts how the atoms share the space.", "Our own script averages the atoms' charges, and gives any maximum of the density on a bond between two like atoms of a non-metal or metalloid to those atoms.", "The remaining notes are on the crystal's structure and ground state.", "Pr is calculated as trivalent, with its 4f electrons held in the core, so their moment and levels are left out. Its PAW file is pslibrary's, regenerated with an added f projector that was set by agreement with VASP.", "r²SCAN leaves the 4f electron of trivalent Ce at the Fermi level, which can make an insulator a metal. A partly filled 4f shell has several states in r²SCAN, and a calculation can end in one that is up to 0.1 eV per atom above the lowest.", "r²SCAN+rVV10 can choose the wrong magnetic order, or give one to a crystal that really has none."], "caution": "The crystal's structure or ground state is in some doubt; see the notes after the results.", "values": {"mean_charges_e": {"Ce": 1.97, "Pr": 2.04, "H": -0.59, "Cl": -0.71}, "mean_basin_volumes_Å3": {"Ce": 18.7, "Pr": 18.3, "H": 7.9, "Cl": 30.4}}, "structure": {"cell": {"a": 3.961, "c": 12.887}, "sites": [["Ce", "1a", 0, 0, 0], ["Pr", "1b", 0, 0, 0.5], ["H", "1c", "1/3", "2/3", 0], ["H", "1f", "2/3", "1/3", 0.5], ["Cl", "2h", "1/3", "2/3", 0.3614], ["Cl", "2i", "2/3", "1/3", 0.1377]], "relaxed_in": "r²SCAN+rVV10", "starting_structure": "a calculated one from the Open Quantum Materials Database"}, "ground_state": {"method": "r²SCAN+rVV10", "program": "our DFT code", "energy_above_hull_meV_per_atom": 0, "magnetic_order_without_the_4f_moments_of_Pr": "antiferromagnetic", "kind_of_order_is_decided_in_this_method": false}, "notes_on_the_results": {"notes": ["The remaining notes are on the crystal's structure and ground state.", "The magnetic order is undecided, since the states that were compared may fill their orbitals differently.", "Beside the open 4f shell of trivalent Ce, the gap in r²SCAN+rVV10 usually opens at the 4f levels, and one of this size was typically a third of HSE06's in our tests."]}, "run_times": {"this_property": ["Our DFT code, r²SCAN+rVV10 single point with Bader charges (32 atoms, 64 k-points, spin-polarised): 2.8 min on 16 vCPUs (Intel Xeon)."]}}